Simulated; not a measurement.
{"formula": "Bi2Ge3O9", "space_group": "P6_3/m", "property": "relaxed structure and ground state", "method": {"name": "MS2", "program": "VASP 6.6.1", "in_general": "The crystal is relaxed with density functional theory in VASP, a plane-wave PAW code, using MS2, a meta-GGA functional, with spin. DFT starts from a learned potential's guess (PET-MAD or PET-OMat) where that lies near the starting structure, and from the starting structure too where the guess goes far. A few collinear magnetic orders are tried wherever a moment survives, and the relaxation keeps the starting symmetry unless such an order lowers it. All this is at 0 K, for perfectly ordered crystals, without zero-point energy, spin–orbit coupling, a Hubbard U or long-range dispersion forces. VASP gives the energies, forces and stresses, and our own optimiser moves the atoms and the cell, with the stress corrected for the finite cutoff. In our tests, runs on one structure settled in states up to 0.17 eV per atom apart, and volumes were up to 8% too small.", "caveats": ["Spin–orbit coupling, which is left out, may narrow this gap. In our tests on 266 insulators with bismuth, pooled over methods from PBE and r²SCAN to hybrids and G₀W₀, it took 0.45 eV off the gap in the median, and up to 1.7."]}, "structure": {"cell": {"a": 6.975, "c": 9.96}, "sites": [["Bi", "4f", "1/3", "2/3", 0.0265], ["Ge", "6h", 0.2919, 0.0735, 0.25], ["O", "6h", 0.0661, 0.7969, 0.25], ["O", "12i", 0.0747, 0.6467, 0.6029]], "relaxed_in": "MS2", "starting_structure": "a measured one from the Crystallography Open Database", "before_relaxation": {"space_group": "P6_3/m", "cell": {"a": 7.006, "c": 9.786}, "sites": [["Bi", "4f", "1/3", "2/3", 0.0264], ["Ge", "6h", 0.2917, 0.0778, 0.25], ["O", "6h", 0.07, 0.803, 0.25], ["O", "12i", 0.082, 0.651, 0.605]]}}, "values": {"volume_Å3_per_atom": 14.99, "density_g_per_cm3": 6.17, "formation_energy_eV_per_atom": -1.575, "band_gap_eV": 3.23, "least_direct_gap_eV": 3.23, "magnetic_order": "none"}, "measured": ["Measured at an unlisted temperature: a = 7.006 Å and c = 9.786 Å (Zeitschrift für Kristallographie, 1979; COD 9008278). The relaxed volume is 0.9% larger. In the measured cell, the relaxed fractional coordinates put every atom within 0.05 Å of its measured place."], "notes_on_the_results": {"notes": ["Relaxed Bi₂Ge₃O₉: space group P6_3/m, 28 atoms in the primitive cell, 14.99 Å³ per atom, 6.17 g/cm³", "Neighbours: Bi has 6 O (3 at 2.16 and 3 at 2.69 Å) [BiO₃ trigonal pyramid]. Ge has 4 O (2 at 1.74, 1 at 1.76 and 1 at 1.78 Å) [GeO₄ tetrahedron, angles 101 to 114°]. O1 has 2 Ge at 1.76 and 1.78 Å (128° apart). O2 has 1 Ge at 1.74 Å and 2 Bi at 2.16 and 2.69 Å. The shortest Ge–Ge distance is 3.18 Å and Bi–Ge 3.60 Å.", "The strongest bonds, judged by their lengths, form layers, but the longer bonds between those, of which the shortest is Bi–O at 2.69 Å, add up to enough for the network to count as three-dimensional. They wouldn't if all were about 0.1 Å longer, so calling it three-dimensional says little about how firmly the layers hold.", "Formation energy: −1.575 eV per atom, from rhombohedral Bi (space group R-3m), Ge (space group Fd-3m) and O₂ molecules.", "Magnetism: no moments survive from a start with parallel spins.", "Band gap (MS2): 3.23 eV, direct, at Γ. Spin–orbit coupling, which is left out, may narrow this gap. In our tests on 266 insulators with bismuth, pooled over methods from PBE and r²SCAN to hybrids and G₀W₀, it took 0.45 eV off the gap in the median, and up to 1.7."]}, "run_times": {"this_calculation": ["VASP, MS2 single point (28 atoms, 18 k-points, spin-polarised, light settings): 5.6 min on 16 vCPUs (AMD EPYC).", "The learned potential PET-OMat, finite-difference Hessian to precondition DFT's relaxation, 2 runs (28 atoms): 8 s each on 4 vCPUs (Intel Xeon).", "VASP, MS2 relaxation, 2 runs (28 atoms): 12 min (75 k-points, 3 steps) and 19 min (18 k-points, 6 steps) on 16 vCPUs (AMD EPYC).", "VASP, MS2 single point with band energies (28 atoms, 48 k-points, bands at 41 k-points): 14 min on 16 vCPUs (AMD EPYC).", "Together these used 14 vCPU-hours."]}}